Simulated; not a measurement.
{"formula": "La3Pd2PtIn3", "space_group": "P-62m", "property": "electric field gradients and quadrupole couplings", "method": {"name": "r²SCAN", "program": "our DFT code", "known_error": "These runs use's own PAW data, which differ from the ground state's."}, "notes": ["The gradients are for atoms at rest. Vzz is the tensor's principal value of largest size. A coupling is the size of eQVzz/h, for the isotope's tabulated quadrupole moment Q (Stone, IAEA, INDC(NDS)-0833, 2021).", "Spin–orbit coupling is left out, which can move the gradients at and beside Pt and In. In our tests it moved some heavy elements' by next to nothing, and Bi's in Bi₂Se₃ by over half.", "We haven't compared a gradient at Pt with measurement, so the known error doesn't cover it."], "caution": "Some of these results are doubtful; see the notes after them.", "values": {"sites": {"La": {"Vzz_1e21_V_per_m2": 5.69, "asymmetry": 0.01, "isotope": "139La", "quadrupole_coupling_size_MHz": 28.4, "highest_NQR_line_MHz": 6.07}, "Pd": {"Vzz_1e21_V_per_m2": 15.9, "asymmetry": 0.0, "isotope": "105Pd", "quadrupole_coupling_size_MHz": 253, "highest_NQR_line_MHz": 76.0}, "Pt": {"Vzz_1e21_V_per_m2": 4.74, "asymmetry": 0.0, "Vzz_axis": "along c"}, "In": {"Vzz_1e21_V_per_m2": 1.5, "asymmetry": 0.12, "isotope": "115In", "quadrupole_coupling_size_MHz": 28.1, "highest_NQR_line_MHz": 4.67}}}, "structure": {"cell": {"a": 7.762, "c": 4.168}, "sites": [["La", "3f", 0.4106, 0, 0], ["Pd", "2d", "1/3", "2/3", 0.5], ["Pt", "1a", 0, 0, 0], ["In", "3g", 0.7534, 0, 0.5]], "relaxed_in": "r²SCAN", "starting_structure": "a calculated one from the Open Quantum Materials Database"}, "ground_state": {"method": "r²SCAN", "program": "our DFT code", "energy_above_hull_meV_per_atom": 24, "magnetic_order": "none"}, "notes_on_the_results": {"notes": ["At Pt, a coarser mesh of k-points changes the gradient by 10%.", "By Löwdin's projections in our DFT code, Pt's d orbitals hold 9.01 electrons, and dxy + dx²−y² − (dxz + dyz)/2 − dz² is +0.04, with z along the axis of Vzz. These counts move charge from anions to cations, so they compare only between sites with like neighbours, and to about 0.03 electron. A positive imbalance makes Vzz more positive, but uneven p orbitals, which aren't counted, often outweigh it.", "The gradient at Pd and Pt is what is left of large parts that cancel. In our repeats of gradients over 0.3 × 10²¹ V/m² that passed our other checks, our DFT code's and VASP's sizes differed by over a quarter at 3 of 36 sites of Pd.", "At La, Pd and In, a coarser mesh of k-points may change the gradient by up to a quarter, or by 0.04 × 10²¹ V/m² where it is small."]}, "run_times": {"this_property": ["Our DFT code, r²SCAN single point with electric field gradients (9 atoms, 2,420 k-points): 2.8 min on 4 vCPUs (Intel Xeon).", "Our DFT code, r²SCAN single point with electric field gradients on a coarser k-mesh as a check (9 atoms, 960 k-points): 83 s on 4 vCPUs (Intel Xeon).", "Our DFT code, r²SCAN single point (9 atoms, 588 k-points): 41 s on 4 vCPUs (AMD EPYC).", "Together these used 19 vCPU-minutes."]}}